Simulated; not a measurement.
{"material": "amorphous Lu₀.₆La₀.₄O₁.₅ on 4H-SiC", "family": "amorphous insulators on GaN and silicon carbide", "design": {"channel": "4H-SiC", "host": "Lu", "guest": "La", "share": 0.4, "nitrogen": 0}, "what": "one periodic stack of partly crystallised Lu₀.₆La₀.₄O₁.₅ and 4H-SiC(0001), with two interfaces", "formula": "La14Lu22C120H24O66Si120", "method": "Quenched from the melt with the learned potential PET-MAD, and partly relaxed in r²SCAN with the channel's inner planes held. The barriers use this stack's line-up, HSE06 edges for the channel, and dielectric-dependent PBE0 edges for the vibrating glass. The channel is two mirrored halves, whose backs are capped with hydrogen and face each other across a gap.", "check_against_measurements": {"summary": "Barriers for holes were compared with 18 photoemission values from three groups, mostly of simple oxides on GaN. A change of insulator within one group's values was 0.63 eV off, against 1.03 eV for predicting no change, but among the metal oxides alone it was hardly better than predicting no change. Barriers for electrons failed the same check (1.6 eV off, no better than no change), and oxynitrides, the interface's own dipole and the other properties are unchecked.", "properties": {"barrier for holes": {"bar": "missed, with an error in a change of 0.63 eV, where 0.5 was allowed and predicting no change gives 1.03", "least_change_taken_as_resolved": "0.65 eV"}}, "failed": {"barrier for electrons": "an error in a change of 1.63 eV, against a bar of 0.50 and 1.60 for predicting no change"}}, "known_limit": "Against 12 measured cases on GaN and SiC, ten of this method's conduction edges were within about 0.8 eV, as often high as low. MgO's was about 3 eV too low, and that of an oxide of Al and Ti 1.5 eV too high. So a change in the barrier for electrons between insulators was no better than predicting none.", "caveats": ["By our own rule, a cell is partly crystallised if its cations' strongest Bragg peak is over half a perfect crystal's. Glassy ones have 0.15 to 0.4 of it, and some lie between.", "The hybrid's gaps of these glasses can miss those of real films by about 2 eV either way. Silica's is 9.9 eV against a measured 8.9 (Afanas'ev and Stesmans, 2000), and MgO's barriers on GaN are 2.3 eV for holes and 0.1 for electrons, against a measured 1.2 and 2.8 (Supardan and colleagues, 2019)."], "caution": "Some of these results are doubtful; see the notes after them.", "quench_ps": 13.8, "partly_crystallised": true, "strongest_bragg_peak_of_the_cations": 0.679, "barriers_ev": {"electrons": -0.307, "holes": 2.478}, "r2scan_gap_at_one_k_point_ev": 1.932, "largest_force_left_ev_angstrom": 0.292, "structure_from_learned_potential": {"lattice_angstrom": [[9.228, 5.328, 0.0], [-9.228, 5.328, 0.0], [0.0, 0.0, 45.157]], "sites_fractional": [["Si", 0.9963, 0.5002, 0.6057], ["Si", 0.1607, 0.8305, 0.6062], ["Si", 0.9989, 0.0005, 0.6073], ["Si", 0.1663, 0.3366, 0.6068], ["Si", 0.3306, 0.6689, 0.6075], ["Si", 0.3345, 0.1668, 0.6082], ["Si", 0.4986, 0.4981, 0.6064], ["Si", 0.661, 0.8298, 0.6077], ["Si", 0.4965, 0.9965, 0.6065], ["Si", 0.6661, 0.3302, 0.6065], ["Si", 0.8281, 0.6666, 0.6067], ["Si", 0.8366, 0.1682, 0.6071], ["C", 0.1642, 0.6663, 0.5927], ["C", 0.3301, 0.9987, 0.5936], ["C", 0.1673, 0.1682, 0.594], ["C", 0.3326, 0.5019, 0.5935], ["C", 0.4974, 0.832, 0.5929], ["C", 0.4993, 0.3315, 0.5932], ["C", 0.663, 0.6658, 0.5927], ["C", 0.8309, 0.9982, 0.5939], ["C", 0.6664, 0.1637, 0.5932], ["C", 0.8297, 0.4998, 0.5927], ["C", 0.9964, 0.8333, 0.5929], ["C", 1.0, 0.3346, 0.5926], ["Si", 0.1665, 0.6667, 0.551], ["Si", 0.3327, 0.9999, 0.5513], ["Si", 0.167, 0.167, 0.5516], ["Si", 0.3332, 0.5005, 0.5513], ["Si", 0.4997, 0.833, 0.5511], ["Si", 0.4997, 0.3328, 0.5512], ["Si", 0.666, 0.6666, 0.5511], ["Si", 0.8326, 0.9994, 0.5515], ["Si", 0.6667, 0.1659, 0.5512], ["Si", 0.8324, 0.5, 0.551], ["Si", 0.9992, 0.8334, 0.5511], ["Si", 0.0, 0.3334, 0.5509], ["C", 0.1667, 0.5, 0.5373], ["C", 0.3333, 0.8333, 0.5373], ["C", 0.1667, 1.0, 0.5373], ["C", 0.3333, 0.3333, 0.5373], ["C", 0.5, 0.6667, 0.5373], ["C", 0.5, 0.1667, 0.5373], ["C", 0.6667, 0.5, 0.5373], ["C", 0.8333, 0.8333, 0.5373], ["C", 0.6667, 1.0, 0.5373], ["C", 0.8333, 0.3333, 0.5373], ["C", 0.0, 0.6667, 0.5373], ["C", 0.0, 0.1667, 0.5373], ["Si", 0.1667, 0.5, 0.4954], ["Si", 0.3333, 0.8333, 0.4954], ["Si", 0.1667, 1.0, 0.4954], ["Si", 0.3333, 0.3333, 0.4954], ["Si", 0.5, 0.6667, 0.4954], ["Si", 0.5, 0.1667, 0.4954], ["Si", 0.6667, 0.5, 0.4954], ["Si", 0.8333, 0.8333, 0.4954], ["Si", 0.6667, 1.0, 0.4954], ["Si", 0.8333, 0.3333, 0.4954], ["Si", 0.0, 0.6667, 0.4954], ["Si", 0.0, 0.1667, 0.4954], ["C", 0.1667, 0.6667, 0.4814], ["C", 0.3333, 0.0, 0.4814], ["C", 0.1667, 0.1667, 0.4814], ["C", 0.3333, 0.5, 0.4814], ["C", 0.5, 0.8333, 0.4814], ["C", 0.5, 0.3333, 0.4814], ["C", 0.6667, 0.6667, 0.4814], ["C", 0.8333, 0.0, 0.4814], ["C", 0.6667, 0.1667, 0.4814], ["C", 0.8333, 0.5, 0.4814], ["C", 0.0, 0.8333, 0.4814], ["C", 0.0, 0.3333, 0.4814], ["Si", 0.1667, 0.6667, 0.4396], ["Si", 0.3333, 0.0, 0.4396], ["Si", 0.1667, 0.1667, 0.4396], ["Si", 0.3333, 0.5, 0.4396], ["Si", 0.5, 0.8333, 0.4396], ["Si", 0.5, 0.3333, 0.4396], ["Si", 0.6667, 0.6667, 0.4396], ["Si", 0.8333, 0.0, 0.4396], ["Si", 0.6667, 0.1667, 0.4396], ["Si", 0.8333, 0.5, 0.4396], ["Si", 0.0, 0.8333, 0.4396], ["Si", 0.0, 0.3333, 0.4396], ["C", 1.0, 0.5, 0.4258], ["C", 0.1667, 0.8333, 0.4258], ["C", 0.0, 0.0, 0.4258], ["C", 0.1667, 0.3333, 0.4258], ["C", 0.3333, 0.6667, 0.4258], ["C", 0.3333, 0.1667, 0.4258], ["C", 0.5, 0.5, 0.4258], ["C", 0.6667, 0.8333, 0.4258], ["C", 0.5, 1.0, 0.4258], ["C", 0.6667, 0.3333, 0.4258], ["C", 0.8333, 0.6667, 0.4258], ["C", 0.8333, 0.1667, 0.4258], ["Si", 1.0, 0.5, 0.3838], ["Si", 0.1667, 0.8333, 0.3838], ["Si", 0.0, 0.0, 0.3838], ["Si", 0.1667, 0.3333, 0.3838], ["Si", 0.3333, 0.6667, 0.3838], ["Si", 0.3333, 0.1667, 0.3838], ["Si", 0.5, 0.5, 0.3838], ["Si", 0.6667, 0.8333, 0.3838], ["Si", 0.5, 1.0, 0.3838], ["Si", 0.6667, 0.3333, 0.3838], ["Si", 0.8333, 0.6667, 0.3838], ["Si", 0.8333, 0.1667, 0.3838], ["C", 0.1667, 0.6667, 0.3699], ["C", 0.3333, 0.0, 0.3699], ["C", 0.1667, 0.1667, 0.3699], ["C", 0.3333, 0.5, 0.3699], ["C", 0.5, 0.8333, 0.3699], ["C", 0.5, 0.3333, 0.3699], ["C", 0.6667, 0.6667, 0.3699], ["C", 0.8333, 0.0, 0.3699], ["C", 0.6667, 0.1667, 0.3699], ["C", 0.8333, 0.5, 0.3699], ["C", 0.0, 0.8333, 0.3699], ["C", 0.0, 0.3333, 0.3699], ["H", 0.1667, 0.6667, 0.3462], ["H", 0.3333, 0.0, 0.3462], ["H", 0.1667, 0.1667, 0.3462], ["H", 0.3333, 0.5, 0.3462], ["H", 0.5, 0.8333, 0.3462], ["H", 0.5, 0.3333, 0.3462], ["H", 0.6667, 0.6667, 0.3462], ["H", 0.8333, 0.0, 0.3462], ["H", 0.6667, 0.1667, 0.3462], ["H", 0.8333, 0.5, 0.3462], ["H", 0.0, 0.8333, 0.3462], ["H", 0.0, 0.3333, 0.3462], ["Si", 0.0005, 0.5035, 0.9991], ["Si", 0.1674, 0.8335, 0.9987], ["Si", 0.9956, 0.002, 0.0011], ["Si", 0.1692, 0.334, 0.0001], ["Si", 0.3349, 0.6655, 0.0007], ["Si", 0.336, 0.1694, 0.9991], ["Si", 0.4992, 0.4999, 0.0005], ["Si", 0.6686, 0.8372, 0.0009], ["Si", 0.5038, 0.002, 0.9978], ["Si", 0.6714, 0.3419, 0.001], ["Si", 0.8358, 0.6715, 0.0008], ["Si", 0.8336, 0.1694, 0.9982], ["C", 0.1679, 0.6685, 0.0134], ["C", 0.3355, 0.0011, 0.0121], ["C", 0.1683, 0.1671, 0.0138], ["C", 0.3342, 0.4998, 0.0146], ["C", 0.5007, 0.8357, 0.0137], ["C", 0.5, 0.3345, 0.0141], ["C", 0.6665, 0.668, 0.0139], ["C", 0.8319, 0.0042, 0.0147], ["C", 0.6676, 0.1696, 0.0129], ["C", 0.8377, 0.506, 0.0147], ["C", 0.0031, 0.8369, 0.0139], ["C", 0.0009, 0.3354, 0.0127], ["Si", 0.1665, 0.667, 0.0555], ["Si", 0.3338, 0.0001, 0.055], ["Si", 0.1672, 0.1668, 0.0557], ["Si", 0.3334, 0.4998, 0.0561], ["Si", 0.5001, 0.8343, 0.0556], ["Si", 0.4995, 0.3332, 0.0558], ["Si", 0.6664, 0.6667, 0.0558], ["Si", 0.8329, 0.0011, 0.056], ["Si", 0.6667, 0.1666, 0.0552], ["Si", 0.8345, 0.5011, 0.056], ["Si", 0.001, 0.8339, 0.0557], ["Si", 0.9998, 0.3335, 0.0551], ["C", 0.1667, 0.5, 0.0696], ["C", 0.3333, 0.8333, 0.0696], ["C", 0.1667, 1.0, 0.0696], ["C", 0.3333, 0.3333, 0.0696], ["C", 0.5, 0.6667, 0.0696], ["C", 0.5, 0.1667, 0.0696], ["C", 0.6667, 0.5, 0.0696], ["C", 0.8333, 0.8333, 0.0696], ["C", 0.6667, 1.0, 0.0696], ["C", 0.8333, 0.3333, 0.0696], ["C", 0.0, 0.6667, 0.0696], ["C", 0.0, 0.1667, 0.0696], ["Si", 0.1667, 0.5, 0.1115], ["Si", 0.3333, 0.8333, 0.1115], ["Si", 0.1667, 1.0, 0.1115], ["Si", 0.3333, 0.3333, 0.1115], ["Si", 0.5, 0.6667, 0.1115], ["Si", 0.5, 0.1667, 0.1115], ["Si", 0.6667, 0.5, 0.1115], ["Si", 0.8333, 0.8333, 0.1115], ["Si", 0.6667, 1.0, 0.1115], ["Si", 0.8333, 0.3333, 0.1115], ["Si", 0.0, 0.6667, 0.1115], ["Si", 0.0, 0.1667, 0.1115], ["C", 0.1667, 0.6667, 0.1255], ["C", 0.3333, 0.0, 0.1255], ["C", 0.1667, 0.1667, 0.1255], ["C", 0.3333, 0.5, 0.1255], ["C", 0.5, 0.8333, 0.1255], ["C", 0.5, 0.3333, 0.1255], ["C", 0.6667, 0.6667, 0.1255], ["C", 0.8333, 0.0, 0.1255], ["C", 0.6667, 0.1667, 0.1255], ["C", 0.8333, 0.5, 0.1255], ["C", 0.0, 0.8333, 0.1255], ["C", 0.0, 0.3333, 0.1255], ["Si", 0.1667, 0.6667, 0.1673], ["Si", 0.3333, 0.0, 0.1673], ["Si", 0.1667, 0.1667, 0.1673], ["Si", 0.3333, 0.5, 0.1673], ["Si", 0.5, 0.8333, 0.1673], ["Si", 0.5, 0.3333, 0.1673], ["Si", 0.6667, 0.6667, 0.1673], ["Si", 0.8333, 0.0, 0.1673], ["Si", 0.6667, 0.1667, 0.1673], ["Si", 0.8333, 0.5, 0.1673], ["Si", 0.0, 0.8333, 0.1673], ["Si", 0.0, 0.3333, 0.1673], ["C", 1.0, 0.5, 0.1811], ["C", 0.1667, 0.8333, 0.1811], ["C", 0.0, 0.0, 0.1811], ["C", 0.1667, 0.3333, 0.1811], ["C", 0.3333, 0.6667, 0.1811], ["C", 0.3333, 0.1667, 0.1811], ["C", 0.5, 0.5, 0.1811], ["C", 0.6667, 0.8333, 0.1811], ["C", 0.5, 1.0, 0.1811], ["C", 0.6667, 0.3333, 0.1811], ["C", 0.8333, 0.6667, 0.1811], ["C", 0.8333, 0.1667, 0.1811], ["Si", 1.0, 0.5, 0.223], ["Si", 0.1667, 0.8333, 0.223], ["Si", 0.0, 0.0, 0.223], ["Si", 0.1667, 0.3333, 0.223], ["Si", 0.3333, 0.6667, 0.223], ["Si", 0.3333, 0.1667, 0.223], ["Si", 0.5, 0.5, 0.223], ["Si", 0.6667, 0.8333, 0.223], ["Si", 0.5, 1.0, 0.223], ["Si", 0.6667, 0.3333, 0.223], ["Si", 0.8333, 0.6667, 0.223], ["Si", 0.8333, 0.1667, 0.223], ["C", 0.1667, 0.6667, 0.237], ["C", 0.3333, 0.0, 0.237], ["C", 0.1667, 0.1667, 0.237], ["C", 0.3333, 0.5, 0.237], ["C", 0.5, 0.8333, 0.237], ["C", 0.5, 0.3333, 0.237], ["C", 0.6667, 0.6667, 0.237], ["C", 0.8333, 0.0, 0.237], ["C", 0.6667, 0.1667, 0.237], ["C", 0.8333, 0.5, 0.237], ["C", 0.0, 0.8333, 0.237], ["C", 0.0, 0.3333, 0.237], ["H", 0.1667, 0.6667, 0.2607], ["H", 0.3333, 0.0, 0.2607], ["H", 0.1667, 0.1667, 0.2607], ["H", 0.3333, 0.5, 0.2607], ["H", 0.5, 0.8333, 0.2607], ["H", 0.5, 0.3333, 0.2607], ["H", 0.6667, 0.6667, 0.2607], ["H", 0.8333, 0.0, 0.2607], ["H", 0.6667, 0.1667, 0.2607], ["H", 0.8333, 0.5, 0.2607], ["H", 0.0, 0.8333, 0.2607], ["H", 0.0, 0.3333, 0.2607], ["Lu", 0.8071, 0.1975, 0.8647], ["O", 0.4952, 0.496, 0.9637], ["O", 0.8642, 0.7765, 0.8452], ["O", 0.3376, 0.3674, 0.6964], ["Lu", 0.7208, 0.9737, 0.7927], ["O", 0.7396, 0.5644, 0.9083], ["O", 0.6736, 0.84, 0.9646], ["La", 0.4495, 0.6154, 0.6774], ["O", 0.5719, 0.0356, 0.7698], ["O", 0.1776, 0.1119, 0.8515], ["Lu", 0.1446, 0.6167, 0.8598], ["O", 0.4892, 0.9891, 0.6429], ["O", 0.7109, 0.0079, 0.8373], ["Lu", 0.2444, 0.3527, 0.8635], ["Lu", 0.9226, 0.6942, 0.8077], ["O", 0.0273, 0.8478, 0.9071], ["O", 0.4064, 0.1194, 0.8041], ["La", 0.3436, 0.8534, 0.7952], ["O", 0.1928, 0.3286, 0.792], ["O", 0.8183, 0.3141, 0.9042], ["O", 0.6614, 0.6247, 0.6997], ["Lu", 0.9794, 0.9637, 0.8757], ["O", 0.9369, 0.6572, 0.7537], ["O", 0.9964, 0.5639, 0.8253], ["O", 0.1782, 0.3333, 0.9641], ["O", 0.4774, 0.1173, 0.6984], ["O", 0.6647, 0.317, 0.6427], ["O", 0.6937, 0.9915, 0.7007], ["O", 0.32, 0.8403, 0.8508], ["O", 0.0284, 0.1954, 0.7016], ["La", 0.5533, 0.3625, 0.6799], ["O", 0.4558, 0.2921, 0.895], ["O", 0.8489, 0.051, 0.8933], ["O", 0.111, 0.6163, 0.9058], ["O", 0.146, 0.8174, 0.6428], ["La", 0.3096, 0.8845, 0.6806], ["O", 0.0548, 0.3916, 0.7448], ["O", 0.0292, 0.3341, 0.8512], ["O", 0.8251, 0.671, 0.6429], ["Lu", 0.9744, 0.6604, 0.6704], ["Lu", 0.6562, 0.6621, 0.9382], ["Lu", 0.4287, 0.102, 0.7446], ["Lu", 0.1104, 0.6156, 0.7419], ["O", 0.0035, 0.0078, 0.6437], ["Lu", 0.3922, 0.5423, 0.801], ["O", 0.2906, 0.5662, 0.8412], ["O", 0.3367, 0.6575, 0.9649], ["O", 0.0321, 0.8531, 0.6976], ["La", 0.6682, 0.5527, 0.7509], ["O", 0.8182, 0.3194, 0.6967], ["O", 0.2239, 0.6138, 0.7814], ["O", 0.6499, 0.817, 0.644], ["La", 0.336, 0.7843, 0.9288], ["O", 0.8977, 0.9557, 0.7691], ["O", 0.9984, 0.5095, 0.9628], ["O", 0.9792, 0.001, 0.9655], ["O", 0.1638, 0.3418, 0.6438], ["Lu", 0.0193, 0.377, 0.6751], ["O", 0.8297, 0.1686, 0.9616], ["Lu", 0.6455, 0.2695, 0.7974], ["O", 0.6817, 0.3668, 0.9659], ["Lu", 0.1337, 0.0081, 0.9396], ["La", 0.5338, 0.8083, 0.8605], ["O", 0.6481, 0.2642, 0.8464], ["O", 0.2334, 0.1269, 0.7473], ["O", 0.5797, 0.7702, 0.909], ["La", 0.5991, 0.2358, 0.9269], ["La", 0.8302, 0.1851, 0.736], ["O", 0.3376, 0.1721, 0.962], ["Lu", 0.3356, 0.3446, 0.931], ["O", 0.3393, 0.1703, 0.6449], ["La", 0.0318, 0.3573, 0.9281], ["Lu", 0.9461, 0.6372, 0.9299], ["Lu", 0.0463, 0.4062, 0.8027], ["La", 0.4033, 0.0994, 0.8596], ["O", 0.331, 0.6772, 0.6438], ["O", 0.9893, 0.5027, 0.6419], ["O", 0.5106, 0.9991, 0.9608], ["Lu", 0.2265, 0.3305, 0.7402], ["O", 0.1213, 0.871, 0.7915], ["O", 0.1654, 0.8316, 0.9614], ["O", 0.8333, 0.2373, 0.7909], ["O", 0.4471, 0.4402, 0.8384], ["O", 0.8519, 0.1809, 0.6435], ["La", 0.8221, 0.8842, 0.6809], ["Lu", 0.0572, 0.8926, 0.7446], ["O", 0.8369, 0.683, 0.9647], ["O", 0.4317, 0.5031, 0.7555], ["Lu", 0.6691, 0.1304, 0.6701], ["O", 0.4976, 0.4926, 0.6428], ["O", 0.2602, 0.8637, 0.7378], ["Lu", 0.173, 0.1824, 0.67], ["O", 0.1495, 0.1676, 0.9092], ["O", 0.5338, 0.7737, 0.8039], ["O", 0.7089, 0.5037, 0.8018], ["La", 0.1648, 0.1028, 0.8011], ["O", 0.131, 0.608, 0.6947], ["Lu", 0.7028, 0.9913, 0.9299], ["O", 0.5425, 0.0095, 0.8972], ["O", 0.2789, 0.4688, 0.9031], ["O", 0.607, 0.3157, 0.7505], ["La", 0.6645, 0.4958, 0.8593]]}, "structure_after_r2scan": {"lattice_angstrom": [[9.228, 5.328, 0.0], [-9.228, 5.328, 0.0], [0.0, 0.0, 45.157]], "sites_fractional": [["Si", 0.9954, 0.4989, 0.6059], ["Si", 0.1594, 0.8286, 0.6067], ["Si", 0.9971, 0.9982, 0.6075], ["Si", 0.1649, 0.335, 0.607], ["Si", 0.3301, 0.6674, 0.6078], ["Si", 0.3331, 0.1654, 0.6081], ["Si", 0.4981, 0.4965, 0.6064], ["Si", 0.6603, 0.8282, 0.6077], ["Si", 0.494, 0.9941, 0.6063], ["Si", 0.6646, 0.3284, 0.6064], ["Si", 0.8271, 0.665, 0.6068], ["Si", 0.8355, 0.1667, 0.6069], ["C", 0.1637, 0.6651, 0.593], ["C", 0.3282, 0.9971, 0.5937], ["C", 0.1655, 0.1666, 0.5942], ["C", 0.3318, 0.5002, 0.5937], ["C", 0.4967, 0.8305, 0.5929], ["C", 0.4983, 0.3301, 0.5931], ["C", 0.6623, 0.6643, 0.5928], ["C", 0.83, 0.9969, 0.5939], ["C", 0.6648, 0.1619, 0.5933], ["C", 0.829, 0.4984, 0.5929], ["C", 0.9958, 0.8318, 0.5932], ["C", 0.9991, 0.3336, 0.5927], ["Si", 0.1665, 0.6665, 0.5512], ["Si", 0.3321, 0.9995, 0.5514], ["Si", 0.1666, 0.1667, 0.5516], ["Si", 0.333, 0.5003, 0.5515], ["Si", 0.4995, 0.8326, 0.5512], ["Si", 0.4996, 0.3326, 0.5512], ["Si", 0.6659, 0.6663, 0.5512], ["Si", 0.8324, 0.9991, 0.5516], ["Si", 0.6664, 0.1655, 0.5513], ["Si", 0.8323, 0.4998, 0.5511], ["Si", 0.9992, 0.8332, 0.5513], ["Si", 0.9999, 0.3334, 0.551], ["C", 0.1667, 0.5, 0.5373], ["C", 0.3333, 0.8333, 0.5373], ["C", 0.1667, 1.0, 0.5373], ["C", 0.3333, 0.3333, 0.5373], ["C", 0.5, 0.6667, 0.5373], ["C", 0.5, 0.1667, 0.5373], ["C", 0.6667, 0.5, 0.5373], ["C", 0.8333, 0.8333, 0.5373], ["C", 0.6667, 1.0, 0.5373], ["C", 0.8333, 0.3333, 0.5373], ["C", 0.0, 0.6667, 0.5373], ["C", 0.0, 0.1667, 0.5373], ["Si", 0.1667, 0.5, 0.4954], ["Si", 0.3333, 0.8333, 0.4954], ["Si", 0.1667, 1.0, 0.4954], ["Si", 0.3333, 0.3333, 0.4954], ["Si", 0.5, 0.6667, 0.4954], ["Si", 0.5, 0.1667, 0.4954], ["Si", 0.6667, 0.5, 0.4954], ["Si", 0.8333, 0.8333, 0.4954], ["Si", 0.6667, 1.0, 0.4954], ["Si", 0.8333, 0.3333, 0.4954], ["Si", 0.0, 0.6667, 0.4954], ["Si", 0.0, 0.1667, 0.4954], ["C", 0.1667, 0.6667, 0.4814], ["C", 0.3333, 0.0, 0.4814], ["C", 0.1667, 0.1667, 0.4814], ["C", 0.3333, 0.5, 0.4814], ["C", 0.5, 0.8333, 0.4814], ["C", 0.5, 0.3333, 0.4814], ["C", 0.6667, 0.6667, 0.4814], ["C", 0.8333, 0.0, 0.4814], ["C", 0.6667, 0.1667, 0.4814], ["C", 0.8333, 0.5, 0.4814], ["C", 0.0, 0.8333, 0.4814], ["C", 0.0, 0.3333, 0.4814], ["Si", 0.1667, 0.6667, 0.4396], ["Si", 0.3333, 0.0, 0.4396], ["Si", 0.1667, 0.1667, 0.4396], ["Si", 0.3333, 0.5, 0.4396], ["Si", 0.5, 0.8333, 0.4396], ["Si", 0.5, 0.3333, 0.4396], ["Si", 0.6667, 0.6667, 0.4396], ["Si", 0.8333, 0.0, 0.4396], ["Si", 0.6667, 0.1667, 0.4396], ["Si", 0.8333, 0.5, 0.4396], ["Si", 0.0, 0.8333, 0.4396], ["Si", 0.0, 0.3333, 0.4396], ["C", 1.0, 0.5, 0.4258], ["C", 0.1667, 0.8333, 0.4258], ["C", 0.0, 0.0, 0.4258], ["C", 0.1667, 0.3333, 0.4258], ["C", 0.3333, 0.6667, 0.4258], ["C", 0.3333, 0.1667, 0.4258], ["C", 0.5, 0.5, 0.4258], ["C", 0.6667, 0.8333, 0.4258], ["C", 0.5, 1.0, 0.4258], ["C", 0.6667, 0.3333, 0.4258], ["C", 0.8333, 0.6667, 0.4258], ["C", 0.8333, 0.1667, 0.4258], ["Si", 1.0, 0.5, 0.3838], ["Si", 0.1667, 0.8333, 0.3838], ["Si", 0.0, 0.0, 0.3838], ["Si", 0.1667, 0.3333, 0.3838], ["Si", 0.3333, 0.6667, 0.3838], ["Si", 0.3333, 0.1667, 0.3838], ["Si", 0.5, 0.5, 0.3838], ["Si", 0.6667, 0.8333, 0.3838], ["Si", 0.5, 1.0, 0.3838], ["Si", 0.6667, 0.3333, 0.3838], ["Si", 0.8333, 0.6667, 0.3838], ["Si", 0.8333, 0.1667, 0.3838], ["C", 0.1667, 0.6667, 0.3699], ["C", 0.3333, 0.0, 0.3699], ["C", 0.1667, 0.1667, 0.3699], ["C", 0.3333, 0.5, 0.3699], ["C", 0.5, 0.8333, 0.3699], ["C", 0.5, 0.3333, 0.3699], ["C", 0.6667, 0.6667, 0.3699], ["C", 0.8333, 0.0, 0.3699], ["C", 0.6667, 0.1667, 0.3699], ["C", 0.8333, 0.5, 0.3699], ["C", 0.0, 0.8333, 0.3699], ["C", 0.0, 0.3333, 0.3699], ["H", 0.1667, 0.6667, 0.3462], ["H", 0.3333, 0.0, 0.3462], ["H", 0.1667, 0.1667, 0.3462], ["H", 0.3333, 0.5, 0.3462], ["H", 0.5, 0.8333, 0.3462], ["H", 0.5, 0.3333, 0.3462], ["H", 0.6667, 0.6667, 0.3462], ["H", 0.8333, 0.0, 0.3462], ["H", 0.6667, 0.1667, 0.3462], ["H", 0.8333, 0.5, 0.3462], ["H", 0.0, 0.8333, 0.3462], ["H", 0.0, 0.3333, 0.3462], ["Si", 0.0045, 0.5008, 0.9987], ["Si", 0.1697, 0.8363, 0.9989], ["Si", 0.9988, 0.0032, 0.0015], ["Si", 0.1721, 0.3348, 0.0012], ["Si", 0.3382, 0.6661, 0.0007], ["Si", 0.337, 0.1692, 0.9982], ["Si", 0.5061, 0.5038, 0.9993], ["Si", 0.6702, 0.8349, 0.0009], ["Si", 0.5041, 0.0013, 0.9984], ["Si", 0.6752, 0.3396, 0.0004], ["Si", 0.8401, 0.668, 0.0005], ["Si", 0.8326, 0.1654, 0.9995], ["C", 0.17, 0.6688, 0.0128], ["C", 0.3372, 0.0024, 0.0122], ["C", 0.1709, 0.1675, 0.014], ["C", 0.3387, 0.501, 0.0144], ["C", 0.5031, 0.8355, 0.0137], ["C", 0.5036, 0.3353, 0.0127], ["C", 0.6715, 0.6682, 0.0137], ["C", 0.8331, 0.0018, 0.0149], ["C", 0.6681, 0.1683, 0.0133], ["C", 0.8405, 0.503, 0.0145], ["C", 0.0042, 0.8365, 0.0137], ["C", 0.0021, 0.3331, 0.013], ["Si", 0.1668, 0.667, 0.0552], ["Si", 0.3341, 0.0005, 0.055], ["Si", 0.1678, 0.1667, 0.0557], ["Si", 0.3346, 0.5001, 0.0559], ["Si", 0.5006, 0.8342, 0.0556], ["Si", 0.5, 0.3334, 0.0552], ["Si", 0.6672, 0.6666, 0.0556], ["Si", 0.8329, 0.0005, 0.0561], ["Si", 0.6666, 0.1665, 0.0554], ["Si", 0.8349, 0.5006, 0.0558], ["Si", 0.0009, 0.8336, 0.0556], ["Si", 0.9998, 0.3331, 0.0553], ["C", 0.1667, 0.5, 0.0696], ["C", 0.3333, 0.8333, 0.0696], ["C", 0.1667, 1.0, 0.0696], ["C", 0.3333, 0.3333, 0.0696], ["C", 0.5, 0.6667, 0.0696], ["C", 0.5, 0.1667, 0.0696], ["C", 0.6667, 0.5, 0.0696], ["C", 0.8333, 0.8333, 0.0696], ["C", 0.6667, 1.0, 0.0696], ["C", 0.8333, 0.3333, 0.0696], ["C", 0.0, 0.6667, 0.0696], ["C", 0.0, 0.1667, 0.0696], ["Si", 0.1667, 0.5, 0.1115], ["Si", 0.3333, 0.8333, 0.1115], ["Si", 0.1667, 1.0, 0.1115], ["Si", 0.3333, 0.3333, 0.1115], ["Si", 0.5, 0.6667, 0.1115], ["Si", 0.5, 0.1667, 0.1115], ["Si", 0.6667, 0.5, 0.1115], ["Si", 0.8333, 0.8333, 0.1115], ["Si", 0.6667, 1.0, 0.1115], ["Si", 0.8333, 0.3333, 0.1115], ["Si", 0.0, 0.6667, 0.1115], ["Si", 0.0, 0.1667, 0.1115], ["C", 0.1667, 0.6667, 0.1255], ["C", 0.3333, 0.0, 0.1255], ["C", 0.1667, 0.1667, 0.1255], ["C", 0.3333, 0.5, 0.1255], ["C", 0.5, 0.8333, 0.1255], ["C", 0.5, 0.3333, 0.1255], ["C", 0.6667, 0.6667, 0.1255], ["C", 0.8333, 0.0, 0.1255], ["C", 0.6667, 0.1667, 0.1255], ["C", 0.8333, 0.5, 0.1255], ["C", 0.0, 0.8333, 0.1255], ["C", 0.0, 0.3333, 0.1255], ["Si", 0.1667, 0.6667, 0.1673], ["Si", 0.3333, 0.0, 0.1673], ["Si", 0.1667, 0.1667, 0.1673], ["Si", 0.3333, 0.5, 0.1673], ["Si", 0.5, 0.8333, 0.1673], ["Si", 0.5, 0.3333, 0.1673], ["Si", 0.6667, 0.6667, 0.1673], ["Si", 0.8333, 0.0, 0.1673], ["Si", 0.6667, 0.1667, 0.1673], ["Si", 0.8333, 0.5, 0.1673], ["Si", 0.0, 0.8333, 0.1673], ["Si", 0.0, 0.3333, 0.1673], ["C", 1.0, 0.5, 0.1811], ["C", 0.1667, 0.8333, 0.1811], ["C", 0.0, 0.0, 0.1811], ["C", 0.1667, 0.3333, 0.1811], ["C", 0.3333, 0.6667, 0.1811], ["C", 0.3333, 0.1667, 0.1811], ["C", 0.5, 0.5, 0.1811], ["C", 0.6667, 0.8333, 0.1811], ["C", 0.5, 1.0, 0.1811], ["C", 0.6667, 0.3333, 0.1811], ["C", 0.8333, 0.6667, 0.1811], ["C", 0.8333, 0.1667, 0.1811], ["Si", 1.0, 0.5, 0.223], ["Si", 0.1667, 0.8333, 0.223], ["Si", 0.0, 0.0, 0.223], ["Si", 0.1667, 0.3333, 0.223], ["Si", 0.3333, 0.6667, 0.223], ["Si", 0.3333, 0.1667, 0.223], ["Si", 0.5, 0.5, 0.223], ["Si", 0.6667, 0.8333, 0.223], ["Si", 0.5, 1.0, 0.223], ["Si", 0.6667, 0.3333, 0.223], ["Si", 0.8333, 0.6667, 0.223], ["Si", 0.8333, 0.1667, 0.223], ["C", 0.1667, 0.6667, 0.237], ["C", 0.3333, 0.0, 0.237], ["C", 0.1667, 0.1667, 0.237], ["C", 0.3333, 0.5, 0.237], ["C", 0.5, 0.8333, 0.237], ["C", 0.5, 0.3333, 0.237], ["C", 0.6667, 0.6667, 0.237], ["C", 0.8333, 0.0, 0.237], ["C", 0.6667, 0.1667, 0.237], ["C", 0.8333, 0.5, 0.237], ["C", 0.0, 0.8333, 0.237], ["C", 0.0, 0.3333, 0.237], ["H", 0.1667, 0.6667, 0.2607], ["H", 0.3333, 0.0, 0.2607], ["H", 0.1667, 0.1667, 0.2607], ["H", 0.3333, 0.5, 0.2607], ["H", 0.5, 0.8333, 0.2607], ["H", 0.5, 0.3333, 0.2607], ["H", 0.6667, 0.6667, 0.2607], ["H", 0.8333, 0.0, 0.2607], ["H", 0.6667, 0.1667, 0.2607], ["H", 0.8333, 0.5, 0.2607], ["H", 0.0, 0.8333, 0.2607], ["H", 0.0, 0.3333, 0.2607], ["Lu", 0.8086, 0.1988, 0.8649], ["O", 0.516, 0.511, 0.9623], ["O", 0.8166, 0.7279, 0.8461], ["O", 0.3347, 0.359, 0.6973], ["Lu", 0.7224, 0.9573, 0.7947], ["O", 0.6926, 0.5125, 0.9089], ["O", 0.6742, 0.8353, 0.9645], ["La", 0.4452, 0.6049, 0.6773], ["O", 0.569, 0.0172, 0.7698], ["O", 0.1275, 0.0661, 0.8543], ["Lu", 0.1448, 0.5761, 0.8623], ["O", 0.4833, 0.9843, 0.6427], ["O", 0.7533, 0.9866, 0.842], ["Lu", 0.2298, 0.3124, 0.8683], ["Lu", 0.9181, 0.676, 0.8103], ["O", 0.9349, 0.8258, 0.911], ["O", 0.4057, 0.0939, 0.8046], ["La", 0.3347, 0.835, 0.7956], ["O", 0.1761, 0.3124, 0.7902], ["O", 0.8253, 0.3383, 0.9037], ["O", 0.6592, 0.6088, 0.7003], ["Lu", 0.9086, 0.9291, 0.8733], ["O", 0.9307, 0.6457, 0.757], ["O", 0.0082, 0.5555, 0.826], ["O", 0.1832, 0.3378, 0.9652], ["O", 0.4705, 0.1035, 0.6989], ["O", 0.6627, 0.3133, 0.6427], ["O", 0.689, 0.9855, 0.7003], ["O", 0.3158, 0.8218, 0.8496], ["O", 0.0286, 0.1953, 0.7025], ["La", 0.5486, 0.3527, 0.6798], ["O", 0.4229, 0.2734, 0.8925], ["O", 0.8472, 0.0812, 0.8991], ["O", 0.0977, 0.6442, 0.9024], ["O", 0.1439, 0.8138, 0.6435], ["La", 0.3077, 0.8692, 0.6804], ["O", 0.0297, 0.3771, 0.7484], ["O", 0.0335, 0.3288, 0.8517], ["O", 0.8242, 0.6687, 0.6431], ["Lu", 0.9679, 0.6542, 0.671], ["Lu", 0.701, 0.6878, 0.9351], ["Lu", 0.4208, 0.0847, 0.7447], ["Lu", 0.1013, 0.6061, 0.743], ["O", 0.9994, 0.0032, 0.644], ["Lu", 0.3787, 0.5209, 0.8017], ["O", 0.3233, 0.5569, 0.8464], ["O", 0.3442, 0.6595, 0.9648], ["O", 0.0211, 0.8408, 0.6998], ["La", 0.6621, 0.5327, 0.7518], ["O", 0.808, 0.3127, 0.6963], ["O", 0.223, 0.5953, 0.7818], ["O", 0.6498, 0.8165, 0.6441], ["La", 0.3036, 0.7711, 0.9312], ["O", 0.8737, 0.9306, 0.7663], ["O", 0.0072, 0.4986, 0.962], ["O", 0.9856, 0.0096, 0.9659], ["O", 0.1613, 0.3387, 0.6441], ["Lu", 0.0104, 0.3684, 0.675], ["O", 0.8203, 0.1548, 0.9628], ["Lu", 0.6358, 0.249, 0.7989], ["O", 0.6953, 0.3584, 0.9646], ["Lu", 0.1111, 0.9909, 0.9364], ["La", 0.5234, 0.7943, 0.8604], ["O", 0.6326, 0.2381, 0.8479], ["O", 0.228, 0.1162, 0.7486], ["O", 0.62, 0.7844, 0.9043], ["La", 0.5792, 0.2349, 0.9267], ["La", 0.8051, 0.1741, 0.7368], ["O", 0.3357, 0.1731, 0.9607], ["Lu", 0.34, 0.3607, 0.9337], ["O", 0.3372, 0.1697, 0.6449], ["La", 0.0101, 0.3002, 0.9293], ["Lu", 0.9039, 0.5608, 0.9283], ["Lu", 0.0312, 0.3868, 0.801], ["La", 0.3861, 0.0705, 0.8615], ["O", 0.3305, 0.674, 0.6443], ["O", 0.9881, 0.5001, 0.6422], ["O", 0.5086, 0.9989, 0.9613], ["Lu", 0.2119, 0.3126, 0.7404], ["O", 0.1088, 0.8676, 0.7941], ["O", 0.1723, 0.8441, 0.9616], ["O", 0.8173, 0.2098, 0.7956], ["O", 0.3971, 0.3543, 0.833], ["O", 0.8503, 0.1786, 0.6434], ["La", 0.8189, 0.8768, 0.6812], ["Lu", 0.0425, 0.8854, 0.7477], ["O", 0.8489, 0.6674, 0.9642], ["O", 0.4257, 0.4793, 0.7571], ["Lu", 0.6649, 0.1223, 0.6692], ["O", 0.4966, 0.4883, 0.6429], ["O", 0.2561, 0.8484, 0.7401], ["Lu", 0.1696, 0.1776, 0.6699], ["O", 0.1464, 0.1768, 0.9113], ["O", 0.5288, 0.7606, 0.8056], ["O", 0.7034, 0.4813, 0.8032], ["La", 0.1963, 0.1163, 0.8049], ["O", 0.1246, 0.5963, 0.6961], ["Lu", 0.6764, 0.9801, 0.932], ["O", 0.516, 0.0004, 0.8986], ["O", 0.2551, 0.4628, 0.9037], ["O", 0.6099, 0.2956, 0.7514], ["La", 0.6312, 0.4677, 0.8585]]}, "definitions": "The barrier for holes is the channel's valence edge less the insulator's, and that for electrons is the insulator's conduction edge less the channel's. By our own rule, the glass's valence edge passes over one filled level for every 20 anions, which in oxides usually puts it 0.2 to 0.7 eV under the highest, and with nitrogen can put it further. Its conduction edge passes over up to as many empty levels that are spread over fewer than ten atoms.", "notes_on_the_results": {"caveats": ["Half or more of this design's stacks partly crystallised, so its mean barriers aren't those of a wholly amorphous insulator."]}, "run_times": ["r²SCAN and HSE06 on the channel's crystal (8 atoms): 8 s on 16 vCPUs (Intel Xeon).", "melt, quench and vibrations of the glass with PET-MAD, 6 runs (95 atoms): 1,425 to 1,650 s each on 4 vCPUs (AMD EPYC).", "r²SCAN relaxation of the glass in the DFT code, 6 runs (95 atoms): 229 to 767 s each on 16 vCPUs (AMD EPYC, Intel Xeon).", "levels of the glass in the DFT code, once with HSE06 and twice with dielectric-dependent PBE0, 6 runs (95 atoms): 422 to 898 s each on 16 vCPUs (AMD EPYC).", "melt and quench of the insulator on the channel with PET-MAD, 10 runs (270 atoms): 1,257 to 2,794 s each on 16 vCPUs (AMD EPYC).", "r²SCAN relaxation of the stack in the DFT code, 10 runs (366 atoms): 261 to 1,275 s each on 16 vCPUs (AMD EPYC, Intel Xeon)."]}